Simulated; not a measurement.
{"molecule": "OsMe3", "what": "How trimethylosmium ionises, takes up an electron and breaks into ions, in the gas", "formula": "C3H9Os", "ligands": {"Me": "methyl"}, "about": "Each species is calculated as one molecule in vacuum, in its lowest form found. Molecules are chosen to fill series, and some have never been made.", "series": ["The ions of MMe3, in the gas", "The ions of OsX3, in the gas", "The ions of OsMeₙ, in the gas", "Ions by the loss of Me from MMe3, in the gas", "Ions by the loss of X from OsX3, in the gas", "Ions by the loss of Me from OsMeₙ, in the gas"], "method": {"program": "PySCF 2.15.1, with density fitting. Our own code converges most of its orbitals, by direct minimisation, moves the atoms, and does some of its sums in a faster order.", "structures": "Relaxed in ωB97X-D3(BJ) and def2-TZVP (def2-SVP on C and H past 12 atoms), with core potentials beyond Kr, and with diffuse s and p functions for an anion. Differences of its forces gave the harmonic vibrations. Hirshfeld's charges and spins rest on spherical, spin-restricted Hartree–Fock atoms in their ground configurations, with fractional fillings.", "search": "A neutral's shapes, conformers and spins were searched with the learned potential OrbMol-v2, and then with DFT. Each ion was relaxed in its likely spins, first in def2-SVP, from the neutral's structure, from forms that the potential proposed and, with up to 8 atoms, from stretched and bent ones. It's the lowest form that any start reached, even if its bonds changed. Other isomers weren't searched for, and may lie lower.", "energies": "Differences of single points on those structures, with all electrons and scalar relativity (X2C), in x2c-TZVPPall with diffuse s, p and d functions (on H, x2c-TZVPall with a diffuse s). Each electronic state is the lowest found in ωB97X-D3(BJ), and the other methods start from it. Open shells are unrestricted, and so is a singlet where that was found to lower it. The main method is ωB97M-V, whose VV10 term is added after convergence, and B2GP-PLYP is a double hybrid. Each species has the spin that is lowest in ωB97M-V, unless all three other functionals put another lower. PBE0, and r²SCAN more so, tend to spread a hole or an extra electron too widely, which makes such ions too stable. An anion counts only if it holds its electron, in ωB97M-V and at its own structure, since the energy of one that doesn't depends on the basis.", "CCSD(T)": "On BHandHLYP's determinant of the same state, in x2c-QZVPPall with diffuse s to f functions (on H, x2c-TZVPPall with diffuse s and p). The empty orbitals are cut to the natural ones with fillings over about 10⁻⁴, and MP2 adds the rest. The valence is correlated, with the outer core of groups 1 to 12 and the filled d shell of groups 13 and 14. It isn't extrapolated to a complete basis.", "shared_terms": "Every method's value includes the same spin–orbit shift, from two-component X2C with Boettger's screening, in a split-valence basis, with 30% exact and 70% non-collinear Slater exchange, whose spin part is scaled where a transition metal's spin would otherwise change. In tests that scaling itself lowered a state by up to 0.14 eV (2% of an ionisation energy), and which states had it isn't recorded. The shift can also miss much of a degenerate level's lowering, which matters most in small radicals of heavy metals. Adiabatic values and thresholds are for 0 K, with the same unscaled zero-point energies. Vertical ones have none. An affinity is positive where the anion lies below the neutral.", "neutrals_whose_search_was_refined_in_PBE0-D3(BJ)_in_dft": ["CH3"]}, "checks_against_measurements": ["On 24 measured vertical ionisation energies of transition metals' compounds (d⁰ and d¹⁰ halides and oxides, metallocenes and two carbonyls), ωB97M-V is off by a mean of 0.22 eV (2.3%), which passes the limit of 5% that was set beforehand, as do its trends. It had no case like this one, so this counts as unchecked.", "On 23 measured adiabatic ionisation energies of transition metals' compounds (small oxides, carbonyls, Cp compounds and three monofluorides), ωB97M-V is off by a mean of 0.22 eV (2.9%), which passes the limit of 5% that was set beforehand, as do its trends. It had no case like this one, so this counts as unchecked.", "On 36 measured adiabatic electron affinities of transition metals' compounds (mostly oxides and carbonyls, with only two halides), ωB97M-V is off by a mean of 0.20 eV (9.8%), which passes the limit of 12% that was set beforehand, as do its trends. It had no case like this one, so this counts as unchecked.", "On 14 measured vertical detachment energies (two thirds of them of metal halides' closed-shell anions), ωB97M-V is off by a mean of 0.13 eV (2.7%), but that is too few to judge. It gave no value for 1 more. Its mean signed error is -2.0%, and its largest is 0.22 eV. Its differences between related molecules are 17% off, and 5 of the 5 that are clearly not zero have the right sign. The other methods' mean errors are PBE0-D3(BJ) 11.1% on 14, r²SCAN-D4 15.0% on 14, B2GP-PLYP-D3(BJ) 5.4% on 14, CCSD(T) 1.2% on 14.", "On 16 measured thresholds of dissociative ionisation (of halomethanes, three hydrides and three carbonyls), ωB97M-V is off by a mean of 0.25 eV (2.1%), which passes the limit of 3% that was set beforehand, as do its trends. It had no case like this one, so this counts as unchecked.", "Vertical affinities and the other thresholds have no check of their own."], "check_of_the_search": "120 of these molecules, of up to 25 atoms, were drawn at random and calculated again from other starts, with twice the search. Of 63 main-group ones, 59 kept their ionisation energies and adiabatic affinity within 0.05 eV (about 0.5% of an ionisation energy), and in 1 a value changed by over 0.2 eV or only one search found the ion. Of 57 with a transition metal, 54 kept their ionisation energies and adiabatic affinity within 0.05 eV (about 0.5% of an ionisation energy), and in none a value changed by over 0.2 eV or only one search found the ion.", "check_in_a_second_code": "Psi4 1.11 repeated ωB97M-V's single points for 56 small molecules drawn at random, from its own first guess and with no search for the electronic state. Of 99 adiabatic ionisation energies and affinities, 88 agree within 0.02 eV (about 0.2% of an ionisation energy, or 1% of an affinity), and 9 differ by over 0.1 eV. In 8 of those Psi4's total energies are the higher, as they would be if it stopped in a higher state. The median difference is 0.3 meV. ", "ionisation": {"vertical_ionisation_energy": {"eV": {"ωB97M-V": 7.25, "PBE0-D3(BJ)": 7.15, "r²SCAN-D4": 7.04, "B2GP-PLYP-D3(BJ)": 7.24, "CCSD(T)": 7.28}, "agreement": "They agree on its sign, and span 0.24 eV (3% of ωB97M-V's).", "of_which_eV": {"spin–orbit": 0.03}}, "adiabatic_ionisation_energy": {"eV": {"ωB97M-V": 7.15, "PBE0-D3(BJ)": 7.06, "r²SCAN-D4": 6.96, "B2GP-PLYP-D3(BJ)": 7.12, "CCSD(T)": 7.18}, "agreement": "They agree on its sign, and span 0.22 eV (3% of ωB97M-V's).", "of_which_eV": {"zero-point": 0.0, "spin–orbit": 0.04}}, "the_ion's_relaxation_from_the_neutral's_structure_in_ωB97M-V_eV": -0.11, "the_orbital_that_is_emptied_in_ωB97M-V": {"percent_on": {"Os 5d": 90, "H 1s": 8}, "rms_radius_Å": 1.4, "without_that_electron_it_is_a": "triplet"}}, "attachment": {"vertical_electron_affinity": {"eV": {"ωB97M-V": 0.63, "PBE0-D3(BJ)": 0.61, "r²SCAN-D4": 0.66, "B2GP-PLYP-D3(BJ)": 0.82, "CCSD(T)": 0.9}, "agreement": "They agree on its sign, and span 0.29 eV (46% of ωB97M-V's).", "of_which_eV": {"spin–orbit": -0.15}}, "adiabatic_electron_affinity": {"eV": {"ωB97M-V": 0.72, "PBE0-D3(BJ)": 0.69, "r²SCAN-D4": 0.73, "B2GP-PLYP-D3(BJ)": 0.88, "CCSD(T)": 0.98}, "agreement": "They agree on its sign, and span 0.29 eV (40% of ωB97M-V's).", "of_which_eV": {"zero-point": 0.08, "spin–orbit": -0.15}}, "anion's_vertical_detachment_energy": {"eV": {"ωB97M-V": 0.69, "PBE0-D3(BJ)": 0.67, "r²SCAN-D4": 0.71, "B2GP-PLYP-D3(BJ)": 0.87, "CCSD(T)": 0.95}, "agreement": "They agree on its sign, and span 0.28 eV (41% of ωB97M-V's).", "of_which_eV": {"spin–orbit": -0.15}}, "the_ion's_relaxation_from_the_neutral's_structure_in_ωB97M-V_eV": 0.0, "the_extra_electron's_orbital_in_the_relaxed_anion_in_ωB97M-V": {"percent_on": {"Os 5d": 73, "Os 6s": 19, "beyond the free atoms' filled and partly filled shells": 4}, "rms_radius_Å": 1.6, "without_that_electron_it_is_a": "doublet"}}, "breaking": {"a_threshold_is": "The least energy that an electron has to bring, for two parts at rest in their lowest forms. An ion can appear later than that, since no barrier or rate of breaking is calculated, and attachment happens only at the molecule's resonances, which aren't calculated either. A negative threshold means that the step gives out energy. To break a bond into neutrals or an ion pair, an electron usually has to excite the molecule first, which can take several eV more than the energy given. Only the breaks that are listed were calculated, and another, such as one within a ligand or the loss of H2 or HX, may need less.", "breaks": [{"parts": [{"species": "OsMe2", "name": "dimethylosmium", "spins": {"OsMe2": "triplet", "OsMe2⁺": "quartet", "OsMe2⁻": "quartet"}, "in_ωB97M-V_eV": {"adiabatic ionisation energy": 7.49, "adiabatic electron affinity": 1.15}}, {"species": "CH3", "name": "methyl radical", "spins": {"CH3": "doublet", "CH3⁺": "singlet", "CH3⁻": "singlet"}, "in_ωB97M-V_eV": {"adiabatic ionisation energy": 9.74, "adiabatic electron affinity": 0.05}}], "thresholds": [{"bond dissociation energy at 0 K": "OsMe3 → OsMe2 + CH3", "eV": {"ωB97M-V": 2.6, "PBE0-D3(BJ)": 2.69, "r²SCAN-D4": 2.59, "B2GP-PLYP-D3(BJ)": 2.62, "CCSD(T)": 2.57}, "agreement": "They agree on its sign, and span 0.12 eV (5% of ωB97M-V's).", "of_which_eV": {"zero-point": -0.2, "spin–orbit": -0.07}}, {"dissociative ionisation": "e⁻ + OsMe3 → OsMe2⁺ + CH3 + 2 e⁻", "eV": {"ωB97M-V": 10.09, "PBE0-D3(BJ)": 10.08, "r²SCAN-D4": 9.98, "B2GP-PLYP-D3(BJ)": 10.13, "CCSD(T)": 10.11}, "agreement": "They agree on its sign, and span 0.15 eV (1% of ωB97M-V's).", "of_which_eV": {"zero-point": -0.17, "spin–orbit": -0.01}, "dissociation_energy_of_OsMe3⁺_into_these_in_ωB97M-V_eV": 2.94}, {"dissociative ionisation": "e⁻ + OsMe3 → OsMe2 + CH3⁺ + 2 e⁻", "eV": {"ωB97M-V": 12.33, "PBE0-D3(BJ)": 12.68, "r²SCAN-D4": 12.74, "B2GP-PLYP-D3(BJ)": 12.39, "CCSD(T)": 12.38}, "agreement": "They agree on its sign, and span 0.41 eV (3% of ωB97M-V's).", "of_which_eV": {"zero-point": -0.16, "spin–orbit": -0.07}, "dissociation_energy_of_OsMe3⁺_into_these_in_ωB97M-V_eV": 5.18}, {"dissociative attachment": "e⁻ + OsMe3 → OsMe2⁻ + CH3", "eV": {"ωB97M-V": 1.45, "PBE0-D3(BJ)": 1.73, "r²SCAN-D4": 1.73, "B2GP-PLYP-D3(BJ)": 1.6, "CCSD(T)": 1.38}, "agreement": "They agree on its sign, and span 0.35 eV (24% of ωB97M-V's).", "of_which_eV": {"zero-point": -0.28, "spin–orbit": 0.0}, "dissociation_energy_of_OsMe3⁻_into_these_in_ωB97M-V_eV": 2.17}, {"dissociative attachment": "e⁻ + OsMe3 → OsMe2 + CH3⁻", "eV": {"ωB97M-V": 2.54, "PBE0-D3(BJ)": 2.76, "r²SCAN-D4": 2.72, "B2GP-PLYP-D3(BJ)": 2.67, "CCSD(T)": 2.52}, "agreement": "They agree on its sign, and span 0.24 eV (9% of ωB97M-V's).", "of_which_eV": {"zero-point": -0.23, "spin–orbit": -0.07}, "dissociation_energy_of_OsMe3⁻_into_these_in_ωB97M-V_eV": 3.26}, {"ion pair": "e⁻ + OsMe3 → OsMe2⁺ + CH3⁻ + e⁻", "eV": {"ωB97M-V": 10.04, "PBE0-D3(BJ)": 10.15, "r²SCAN-D4": 10.11, "B2GP-PLYP-D3(BJ)": 10.18, "CCSD(T)": 10.06}, "agreement": "They agree on its sign, and span 0.14 eV (1% of ωB97M-V's).", "of_which_eV": {"zero-point": -0.2, "spin–orbit": -0.01}}]}], "notes": ["In ωB97M-V the lowest dissociative ionisation here is e⁻ + OsMe3 → OsMe2⁺ + CH3 + 2 e⁻, at 10.09 eV. It's the lowest in the other methods too.", "In ωB97M-V the lowest dissociative attachment here is e⁻ + OsMe3 → OsMe2⁻ + CH3, at 1.45 eV. It's the lowest in the other methods too."]}, "structures": [{"species": "OsMe3", "spin": "doublet", "⟨S²⟩_in_ωB97M-V": 0.75, "spins_relaxed": ["doublet", "quartet", "sextet"], "starts_relaxed": {"by the learned potential": 30, "by DFT": 3}, "in_ωB97X-D3(BJ)": {"parts": [{"part": "Os", "count": 1, "Hirshfeld_charge_e": 0.3, "Hirshfeld_spin": 0.98}, {"part": "Me", "count": 3, "distances_Å": {"Os–C": 2.013}, "Hirshfeld_charge_e": -0.1, "Hirshfeld_spin": 0.01}], "angles_degrees": {"C–Os–C": [111]}, "zero_point_energy_eV": 2.901, "atoms_Å": "Os 0.000 0.000 0.000; C 0.108 -1.276 1.553; H -0.012 -2.331 1.245; H 1.087 -1.165 2.062; H -0.681 -1.032 2.294; C 1.480 -0.341 -1.321; H 2.463 -0.222 -0.820; H 1.432 0.406 -2.139; H 1.430 -1.353 -1.764; C -1.804 -0.091 -0.889; H -2.596 0.154 -0.152; H -1.860 0.663 -1.700; H -2.017 -1.087 -1.318"}}, {"species": "OsMe3⁺", "spin": "triplet", "⟨S²⟩_in_ωB97M-V": 2.01, "spins_relaxed": ["singlet", "triplet", "quintet"], "electronic_energies_of_other_low_spins_over_this_one_eV": {"singlet": {"ωB97M-V": 0.33, "PBE0-D3(BJ)": 0.32, "r²SCAN-D4": 0.31, "B2GP-PLYP-D3(BJ)": 0.33, "note": "This is a mixture of spins (⟨S²⟩ is 1.00 in ωB97M-V), so the pure singlet's gap may differ much. It's probably about twice as large."}}, "starts_relaxed": {"by the learned potential": 36, "by DFT": 5}, "in_ωB97X-D3(BJ)": {"parts": [{"part": "Os", "count": 1, "Hirshfeld_charge_e": 0.64, "Hirshfeld_spin": 1.82}, {"part": "Me", "count": 2, "distances_Å": {"Os–C": 1.983}, "Hirshfeld_charge_e": 0.13, "Hirshfeld_spin": 0.07}, {"part": "Me", "count": 1, "distances_Å": {"Os–C": 2.0}, "Hirshfeld_charge_e": 0.1, "Hirshfeld_spin": 0.02}], "angles_degrees": {"C–Os–C": [109, 110]}, "zero_point_energy_eV": 2.898, "atoms_Å": "Os 0.000 0.000 0.000; C 0.098 -1.318 1.479; H 0.222 -2.335 1.067; H 0.989 -1.025 2.072; H -0.810 -1.267 2.105; C 1.428 -0.416 -1.312; H 2.371 -0.083 -0.832; H 1.264 0.137 -2.253; H 1.453 -1.503 -1.507; C -1.794 -0.086 -0.880; H -2.527 0.211 -0.103; H -1.787 0.705 -1.657; H -2.069 -1.055 -1.320"}}, {"species": "OsMe3⁻", "spin": "singlet", "spins_relaxed": ["singlet", "triplet", "quintet"], "electronic_energies_of_other_low_spins_over_this_one_eV": {"triplet": {"ωB97M-V": 0.17, "PBE0-D3(BJ)": 0.32, "r²SCAN-D4": 0.37, "B2GP-PLYP-D3(BJ)": 0.41}}, "starts_relaxed": {"by the learned potential": 36, "by DFT": 6}, "in_ωB97X-D3(BJ)": {"parts": [{"part": "Os", "count": 1, "Hirshfeld_charge_e": -0.13}, {"part": "Me", "count": 3, "distances_Å": {"Os–C": 2.026}, "Hirshfeld_charge_e": -0.29}], "angles_degrees": {"C–Os–C": [111]}, "zero_point_energy_eV": 2.824, "atoms_Å": "Os 0.000 0.000 0.000; C 0.108 -1.320 1.534; H 0.030 -2.393 1.260; H 1.070 -1.180 2.083; H -0.701 -1.101 2.273; C 1.530 -0.263 -1.303; H 2.503 -0.114 -0.774; H 1.487 0.525 -2.094; H 1.572 -1.248 -1.813; C -1.791 -0.126 -0.940; H -2.611 0.096 -0.214; H -1.858 0.661 -1.729; H -2.022 -1.102 -1.418"}}], "run_times": ["search over shapes, conformers and spins, with the learned potential OrbMol-v2, 2 runs (9 to 13 atoms): 29 to 36 s each on 4 vCPUs (AMD EPYC).", "ωB97X-D3(BJ) relaxations of a neutral species, with its vibrations, and its single points in four functionals and with spin–orbit coupling, and its ions at that structure, its Hartree–Fock orbitals and its dipole in small fields, in PySCF (13 atoms): 1,030 s on 8 vCPUs (AMD EPYC).", "CCSD(T) in a quadruple-zeta basis, in PySCF, 6 runs (13 atoms): 282 to 1,192 s each on 16 vCPUs (AMD EPYC, Intel Xeon).", "search over the ions' shapes, conformers and spins, with the learned potential OrbMol-v2, 3 runs (4 to 13 atoms): 24 to 57 s each on 4 vCPUs (AMD EPYC).", "ωB97X-D3(BJ) relaxations of a cation, with its vibrations, and its single points in four functionals and with spin–orbit coupling, in PySCF (13 atoms): 517 s on 8 vCPUs (AMD EPYC).", "ωB97X-D3(BJ) relaxations of an anion, with its vibrations, and its single points in four functionals and with spin–orbit coupling, in PySCF (13 atoms): 537 s on 8 vCPUs (AMD EPYC).", "ωB97X-D3(BJ) relaxations of a neutral species, with its vibrations, and its single points in four functionals and with spin–orbit coupling, and its ions at that structure, its Hartree–Fock orbitals and its dipole in small fields, in PySCF, 2 runs (4 to 9 atoms): 35 to 1,494 s each on 4 vCPUs (AMD EPYC).", "CCSD(T) in a quadruple-zeta basis, in PySCF, 6 runs (9 atoms): 428 to 666 s each on 8 vCPUs (AMD EPYC).", "ωB97X-D3(BJ) relaxations of a cation, with its vibrations, and its single points in four functionals and with spin–orbit coupling, in PySCF, 2 runs (4 to 9 atoms): 17 to 437 s each on 4 vCPUs (AMD EPYC).", "ωB97X-D3(BJ) relaxations of an anion, with its vibrations, and its single points in four functionals and with spin–orbit coupling, in PySCF, 2 runs (4 to 9 atoms): 29 to 1,217 s each on 4 vCPUs (AMD EPYC).", "CCSD(T) in a quadruple-zeta basis, in PySCF, 3 runs (4 atoms): 9 to 14 s each on 4 vCPUs (AMD EPYC)."]}